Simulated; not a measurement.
{"what": "Modifying a surface, as before an etch: O replaced by 2 F, on fluorinated α-Al₂O₃(0001), with 15.3 bridging F per nm²", "coverage": "3 exchanges in the cell, which is 2.2 per nm², or 3/7 for each (1×1) cell of the unreconstructed face", "series": "The coverage changes, through 1, 2, 3, 4 and 6 in the cell.", "method": "Plane-wave PAW DFT in our DFT code, with a smooth cutoff centred on 570 eV, a Γ-centred 2×2 mesh, a dipole correction, and Gaussian smearing of 0.02 eV, extrapolated to zero. Slabs and gases were relaxed in r²SCAN+rVV10. RPBE, rev-vdW-DF2 and HSE06 are single points on the r²SCAN+rVV10 structures and lattice, and of those only rev-vdW-DF2 has dispersion. The cell keeps the untreated lattice, so a modified layer can be strained. Energies have no zero-point, thermal or spin–orbit terms, and none is a barrier. Each slab's energy had a search for lower electronic states, spin-polarised ones included (a lighter one in HSE06). Each gas is the lowest of a few shapes, in each functional's own lowest spin, which needn't be the measured ground state.", "starting_surface": "Al₄₂F₄₂O₄₂, over 137.0 Å². The slab was cut from the bulk crystal, with 4 Al–O₃–Al layers, of which the lowest is held. Each outer Al and its three O were replaced by three F. Its back has the same ending, which is held too.", "search": "Basin hopping with short anneals, on the learned potentials PET-MAD-XS and PET-MAD-S (1.6), which have no spin, tried 5,948 structures, with the added atoms on the surface, in its bonds and beneath it. From the lowest, 200 more were tried on another learned potential. The surface's own atoms could move, but none was added or lost beyond the exchange, which fixes only the net composition. A structure didn't count if a molecule had come off, if two like added atoms had bonded, if one lay among the held atoms, or if it stood over 6 Å above the starting top. DFT calculated 16 of them and relaxed 5, with PET-MAD-S choosing the optimiser's steps. The lowest in this cell needn't be the real surface's form, nor one that it can reach.", "known_errors": "This surface's values haven't been checked against measurements. On elemental metals, r²SCAN+rVV10 overbound 14 measured adatoms by a mean 12% of their bonds (0.41 eV), and RPBE erred by 5%. Against nine measured enthalpies of reactions among main-group gases, the bare electronic energies were off by a mean 2% (0.16 eV) in r²SCAN+rVV10, 8% in RPBE, 5% in rev-vdW-DF2 and 2% in HSE06. Against four of tungsten's fluorides, which also lack spin–orbit coupling, r²SCAN+rVV10 overbound by a mean 7% (0.9 eV). Removal energies haven't been checked against measurements, and aren't etch rates. They can jump by several eV between coverages, with how well the hole heals. Of about 1,600 whose remaining atoms another calculation also reached, a fifth were over 10% lower with the rest in its lowest known form. RPBE's removal energies can be far below the others'. In one test each on Si, TiN and HfO₂, relaxing the slabs in RPBE at its own volume raised them by 1, 5 and 19% (up to 0.65 eV), which closed under a fifth of that difference. A second search, twice as hard and from another seed, ended over 0.05 eV a cell above or below the first in 3 of 78 plain overlayers, and in 33 of 76 rebuilt layers. Those 33 differed by a median 3% of the mean reaction energy (0.04 eV), and four by over 10%. On the same structures and one k-point, VASP differed from our DFT code by a mean 0.7% in both 173 reaction energies (0.01 eV) and 100 removal energies (0.03 eV). Lower structures can still have been missed. A rebuilt layer's shift of levels depends on the structure that its search ended in, which all the methods share. In 76 such layers a second search moved it by a mean 22% (0.24 eV) in r²SCAN+rVV10, and by up to 2 eV, with a change of sign. It moved 78 plain overlayers' shifts by a mean 4%, and seven of those by 0.05 to 0.5 eV.", "lowest_structure_in_r²SCAN+rVV10": "Back bonds broken in the cell, besides those of the atoms that were exchanged: 2. Added atoms that lie beneath a neighbour: 2. Atoms other than H, N, O, S and halogens that lie over 1.2 Å from the starting places that they best match: 2 Al (up to 2.4 Å; 2 lifted by over 1.5 Å, and at most 2.4).", "reaction_energies_eV (negative is downhill)": [{"reaction": "O(surface) + 2 HF(g) → 2 F(surface) + H₂O(g)", "mean_from_the_starting_surface": {"r²SCAN+rVV10": -0.62, "RPBE": -0.63, "rev-vdW-DF2": -0.55, "HSE06": -0.52}, "methods_on_its_sign": "they agree", "mean_from_2_to_3_in_the_cell": {"r²SCAN+rVV10": -1.52, "RPBE": -1.47, "rev-vdW-DF2": -1.4, "HSE06": -1.42}}, {"reaction": "O(surface) + F₂(g) → 2 F(surface) + 1/2 O₂(g)", "mean_from_the_starting_surface": {"r²SCAN+rVV10": -3.76, "RPBE": -3.67, "rev-vdW-DF2": -3.54, "HSE06": -3.72}, "methods_on_its_sign": "they agree"}], "taking_off_an_atom": {"about": "The energy to take one atom of the surface into the gas, alone or with ligands from within 5 Å. PET-MAD-S ranked up to 12 unlike atoms that have enough within that reach, mostly with only their own and the nearest others, and DFT relaxed what the easiest of those left behind. That had no further search, so each value is an upper bound on its reaction's energy in this cell. A lone atom was taken from a modified site. Bonds and moves are net changes, since a like atom can drop into the hole. Only these products were tried.", "from_this_surface": [{"leaves_as": "AlF₃(g)", "its_unpaired_electrons_in_r²SCAN+rVV10": 0, "energy_eV": {"r²SCAN+rVV10": 3.46, "RPBE": 1.85, "rev-vdW-DF2": 2.83, "HSE06": 2.78}, "methods_on_the_sign": "they agree", "bonds_cut": {"Al–F": 5}, "its_ligands": "It had 3 of its 3 ligands, but by the net change it left 1 of those behind, and took 1 from other atoms.", "atoms_tried": 2, "largest_move_of_the_rest_Å": 1.62}]}, "the_modified_layer": {"about": "All in r²SCAN+rVV10, as means over each group. For the surface's own atoms, two numbers are the values before and after the modification. Bonds are judged by distance. A back bond joins two of the starting surface's atoms, other than H and terminal groups, and counts as broken once it's 25% longer or another atom has gone into it. ICOHP (more negative for a stronger covalent bond, and not a bond energy) and the bond order ICOBI come from our DFT code's own, still provisional projection, and compare only between bonds of the same elements. Bader's charges are left out where their basins are in doubt. Löwdin's depend on the projection, and show only trends.", "added_atoms": [{"atoms": "2 F, bonded to 2 Al", "height_over_those_Å": 0.84, "Bader_charge_e": -0.89, "Löwdin_charge_e": -0.47, "F–Al": {"length_Å": 1.823, "range_Å": [1.76, 1.9], "ICOHP_eV": -4.99, "ICOBI": 0.36}}, {"atoms": "2 F, bonded to 3 Al, with at least one of those over 0.6 Å above it", "height_over_those_Å": 0.31, "Bader_charge_e": -0.92, "Löwdin_charge_e": -0.43, "F–Al": {"length_Å": 1.951, "range_Å": [1.85, 2.07], "ICOHP_eV": -3.69, "ICOBI": 0.26}}, {"atoms": "2 F, bonded to 1 Al", "height_over_those_Å": 1.34, "Bader_charge_e": -0.86, "Löwdin_charge_e": -0.54, "F–Al": {"length_Å": 1.637, "ICOHP_eV": -7.81, "ICOBI": 0.67}}], "lowest_and_highest_added_atom_over_the_starting_top_Å": [-2.15, 2.62], "mean_distance_to_the_nearest_like_added_atom_Å": {"F": 2.77}, "the_surface's_atoms": [{"atoms": "8 Al, bonded to 1 F of the added atoms", "rise_Å": 0.01, "Bader_charge_e": [2.6, 2.61], "change_of_Löwdin_charge_e": 0.03, "back_bonds_an_atom": {"before": 6.0, "kept": 5.0, "lost_in_the_exchange": 1.0}, "kept_back_bonds": {"to": "F, O", "length_Å": [1.895, 1.879], "ICOHP_eV": [-4.74, -4.95], "ICOBI": [0.389, 0.407]}}, {"atoms": "2 lifted Al, bonded to 2 F of the added atoms", "rise_Å": 2.2, "Bader_charge_e": [2.62, 2.64], "change_of_Löwdin_charge_e": 0.18, "back_bonds_an_atom": {"before": 6.0, "kept": 3.0, "broken": 1.0, "lost_in_the_exchange": 2.0}, "kept_back_bonds": {"to": "F", "length_Å": [1.801, 1.797], "ICOHP_eV": [-5.29, -5.13], "ICOBI": [0.372, 0.382]}}], "broken_back_bonds_in_the_cell": 2}, "levels_eV": {"about": "The edges are the highest filled and lowest empty levels on the mesh, from the vacuum over the top face. The whole slab's are often states of its untreated back. They are a thin slab's, which may be surface states, and aren't the bulk's ionisation energy or electron affinity.", "edges": {"r²SCAN+rVV10": {"before": {"whole_slab": [-9.32, -1.61]}, "after": {"whole_slab": [-9.02, -2.33]}}, "HSE06": {"before": {"whole_slab": [-10.19, -1.5]}, "after": {"whole_slab": [-9.97, -2.2]}}}, "rise_of_the_vacuum_level_over_the_held_atoms'_potential": {"r²SCAN+rVV10": 0.58, "RPBE": 0.58, "rev-vdW-DF2": 0.57, "HSE06": 0.58}}, "other_structures": {"others_that_r²SCAN+rVV10_relaxed_to_within_0.01_to_0.2_eV_a_cell": 2}, "structure": {"about": "Relaxed in r²SCAN+rVV10, in Cartesian Å, and without its 32 deepest atoms.", "cell": [[12.576, 0.0, 0.0], [-6.288, 10.891, 0.0], [0.0, 0.0, 26.0]], "added": ["F 5.00 9.07 10.93", "F 7.89 5.40 10.80", "F 5.64 6.58 10.29", "F 3.76 8.79 6.23", "F 6.65 9.48 6.21", "F 5.74 6.65 6.16"], "others": ["Al 5.39 8.21 9.59", "Al 7.19 6.03 9.45", "F 7.01 7.78 8.94", "F 4.13 7.54 8.54", "F 5.40 9.66 8.47", "F 8.63 5.89 8.39", "F 6.18 5.10 8.36", "F -0.49 1.44 8.33", "F -1.92 3.50 8.32", "F 1.67 6.62 8.32", "F 0.59 4.37 8.32", "F -2.86 8.18 8.32", "F 3.10 4.58 8.32", "F -1.46 6.14 8.31", "F 9.60 1.23 8.31", "F 7.63 3.05 8.30", "F 7.07 0.39 8.30", "F 2.58 1.95 8.30", "F -2.28 10.78 8.30", "F 5.16 2.84 8.29", "F -0.26 9.01 8.29", "F -4.77 10.54 8.27", "F 2.26 9.26 8.27", "Al 6.26 10.85 7.52", "Al 2.71 7.75 7.50", "Al -0.93 4.69 7.49", "Al 3.63 3.12 7.49", "Al 8.08 1.57 7.48", "Al -1.80 9.30 7.47", "Al 10.78 2.07 7.18", "Al -2.87 6.71 7.18", "Al 1.79 5.17 7.18", "Al 0.90 9.86 7.15", "Al 2.71 0.51 7.15", "Al 6.36 3.74 7.13", "O 11.21 0.40 6.28", "O 3.02 6.38 6.27", "O -0.62 3.21 6.26", "O 0.22 5.63 6.25", "O 2.21 3.60 6.25", "O -2.30 5.13 6.25", "O 4.70 4.10 6.25", "O -1.54 7.89 6.25", "O 6.71 2.03 6.24", "O 1.09 0.94 6.24", "O 3.88 1.68 6.24", "O -0.68 10.29 6.24", "O 8.37 0.10 6.23", "O 1.34 8.25 6.23", "O 9.22 2.49 6.23", "O -3.18 9.83 6.22", "O 8.32 7.23 6.19", "O 7.47 4.69 6.14", "Al -0.04 7.25 5.45", "Al 0.90 2.61 5.44", "Al 5.40 1.05 5.43", "Al 8.98 4.13 5.42", "Al 4.48 5.69 5.39", "Al 3.59 10.43 5.38", "Al -4.42 8.77 5.37", "Al 7.24 6.19 5.09", "Al -0.91 4.67 4.89", "Al 3.60 3.11 4.89", "Al -1.78 9.34 4.88", "Al 8.07 1.57 4.88", "Al 0.02 0.05 4.84", "Al 2.63 7.75 4.83", "O 6.97 7.86 4.11", "O 4.99 9.89 4.11", "O 4.19 7.17 4.08", "O 5.87 5.24 4.08", "O 2.50 9.41 4.07", "O -1.11 6.30 4.07", "O 2.28 2.11 4.07", "O 3.37 4.75 4.07", "O 0.62 4.03 4.07", "O -0.26 8.70 4.07", "O 5.12 2.48 4.07", "O 9.61 0.92 4.07", "O -4.77 10.27 4.07", "O 8.72 5.58 4.07", "O 4.29 0.08 4.06", "O 6.78 0.55 4.06", "O 10.38 3.66 4.06", "O -0.22 1.64 4.06", "O 1.37 6.75 4.06", "O -3.08 8.36 4.03", "O 7.89 3.15 4.02", "Al 5.41 8.28 3.17", "Al 6.30 3.65 3.17", "Al -2.71 6.73 3.16"]}, "run_times": ["r²SCAN+rVV10 relaxation of the starting surface in our DFT code, with other functionals' single points (126 atoms): 353 s on 16 vCPUs (AMD EPYC).", "r²SCAN+rVV10 relaxations of a gas in our DFT code, with other functionals' single points, 5 runs (2 to 4 atoms): 85 to 1,851 s each on 8 vCPUs (AMD EPYC).", "relaxations with the treatment undone, on the learned potential PET-MAD-S (1.6): 180 s on 16 vCPUs (AMD EPYC).", "HSE06 single points in our DFT code, from r²SCAN+rVV10's states (126 atoms): 35 s on one H100.", "basin hopping on the learned potentials PET-MAD-XS and PET-MAD-S (1.6), 2 runs (129 atoms): 2,112 to 2,444 s each on 16 vCPUs (AMD EPYC).", "random changes to structures, with no calculation: 7 s on 4 vCPUs (AMD EPYC).", "relaxations with a learned potential, and not DFT (129 atoms): 28 s on one shared H100.", "r²SCAN+rVV10 relaxations of a coverage's candidates in our DFT code, with other functionals' single points (129 atoms): 1,306 s on 16 vCPUs (AMD EPYC).", "r²SCAN+rVV10 relaxations of the surfaces that products leave behind, in our DFT code, with other functionals' single points (125 atoms): 351 s on 16 vCPUs (AMD EPYC).", "HSE06 single points in our DFT code, from r²SCAN+rVV10's states (125 atoms): 48 s on one H200."]}